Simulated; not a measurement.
{"material": "HfO2 with In on 12.5% of the cation sites and compensating vacancies on 3.12% of the O sites, stress-free", "series": ["HfO2 with 4 X on cation sites and 2 anion vacancies, in a cell of 32 formula units, stress-free: the element X changes", "HfO2 with 2n In on cation sites and n anion vacancies, in a cell of 32 formula units, stress-free: the number n changes", "Fluorite oxides with 4 In on cation sites and 2 anion vacancies, in a cell of 32 formula units, stress-free: the host changes"], "method": "Plane-wave PAW DFT in our DFT code, with static nuclei, in a neutral periodic cell of 32 formula units, Hf28In4O62. Structures were searched with the learned potential PET-MAD, which also proposed the steps, and relaxed on r²SCAN+rVV10's forces at the k-point (¼, ¼, ¼). Values in r²SCAN, PBEsol and LDA are each relaxed again in that functional, on its own lattice, and HSE06's are single points on the r²SCAN+rVV10 structures. Energies, gaps and charges are taken on four k-points that include Γ, after a search for lower electronic states, which also tries spin in the main method, and in the others if the gap is narrow. A gap is between the last filled and the first empty level there, a defect's included. The smooth cutoff is centred at 570 eV, or 510 eV in HSE06. The cell's edges are free and its angles held, but for the monoclinic phase's own. The polar phase's long axis is a, its polar and spacer layers alternate along b, and its polar axis is c. Space groups are those of the pure oxides. Each phase was tested for a plateau by relaxing its atoms further, towards 0.001 eV/Å, and then its cell if they moved, and any fall of over 0.5 meV per formula unit was kept. The cations are in one fixed quasi-random arrangement. Coordinations are Hoppe's effective ones, with their weighted bond lengths. PET-MAD tried each compensating vacancy or guest anion on each site in turn, separately in each stress-free phase. With several such vacancies that reaches only a few of their arrangements, so a phase's lowest one may lie several to tens of meV per formula unit under the one that is given. The search for the tetragonal phase leans against forms in which Hf and Zr lose their eighth bond, and of two searches for a sevenfold phase, one that keeps it whole is preferred to one that half collapses. Two cells' levels are lined up by the mean electrostatic potential at their O atoms. There is no vibrational, surface or interface energy.", "known_errors": ["The checks against measurements give mean differences, for r²SCAN+rVV10 unless another method is named. Our marks were set beforehand. A value's is in brackets, and changes between compositions or stresses have to be within 50% of their size, with 80% going the right way.", "The polar phase's lattice constants, against measured ones of HfO2 with Ce, Y or Zr and of ZrO2: 0.6% off on 16 values (mark 1%). This met our marks.", "The HSE06 gap, against a film of Hf0.5Zr0.5O2: 6% too high on 1 value (mark 10%). This met our marks.", "The tetragonal phase's energy over the monoclinic's at 0 K, against the heats of that change in hot HfO2 and ZrO2: 28% too high on 2 values (mark 30%); the change is 98% off. This missed our marks.", "Whether the dopants with which one lab found a high remanent polarisation (Y, La, Sr, Ba, Nd, Sm and Er) favour polar over monoclinic HfO2, at 6.25%, more than those with a low one (Al, Ga, In, Mg, Co and Ni): 42 of 42 pairs go the right way. This met our marks. The order within either group wasn't tested.", "Which way HfO2's phases move with more Y, Sr, Ba, Mg or Ce, against experiment: 5 of 6 go the right way. This met our marks. The wrong one is Mg's.", "Other dopants weren't checked, nor the effects of vacancies or strain.", "VASP's r²SCAN+rVV10 differs by 6% on 23 energies (of 36 meV per formula unit on average).", "In undoped crystals, on 33 energies (of 47 meV per formula unit on average), the differences from the RPA are 6% for r²SCAN+rVV10, 33% for r²SCAN, 13% for PBEsol, 35% for LDA and 50% for HSE06.", "A doped cell's stress-free phases are searched twice, the second time harder. So a lower form may remain.", "Another quasi-random arrangement of the dopants changed 84 energies between phases by 24% on average, and 28 meV per formula unit at most."], "doubts": ["Some of these results are doubtful; see the notes after them."], "energy_over_the_polar_phase_meV_per_formula_unit": {"monoclinic (P2₁/c)": {"r²SCAN+rVV10": -38.1, "r²SCAN": -54.9, "PBEsol": -52.0, "LDA": -40.5, "HSE06": -65.0, "methods_agree_on_the_sign": "yes"}, "antipolar orthorhombic (Pbca)": {"r²SCAN+rVV10": -14.8, "r²SCAN": -11.2, "PBEsol": -9.6, "LDA": -10.1, "HSE06": -6.7, "methods_agree_on_the_sign": "yes"}, "tetragonal (P4₂/nmc)": {"r²SCAN+rVV10": 9.1, "r²SCAN": 13.1, "PBEsol": 9.5, "LDA": 1.4, "HSE06": 12.2, "methods_agree_on_the_sign": "too close to tell"}, "non-polar orthorhombic (Pbcn)": {"r²SCAN+rVV10": 77.0, "r²SCAN": 35.6, "PBEsol": 69.7, "HSE06": 12.4, "methods_agree_on_the_sign": "yes among these, but there is no value in LDA"}}, "lowest_of_these": {"r²SCAN+rVV10": "monoclinic", "r²SCAN": "monoclinic", "PBEsol": "monoclinic", "LDA": "monoclinic", "HSE06": "monoclinic"}, "r²SCAN+rVV10_over_the_polar_phase_in_two_other_quasi_random_arrangements_searched_once_meV_per_formula_unit": [{"monoclinic": -30.4, "antipolar": -17.4, "tetragonal": 30.4, "Pbcn": 91.9}, {"monoclinic": -38.9, "antipolar": -12.6, "tetragonal": 6.3, "Pbcn": 73.9}], "changes": {"from": "HfO2, stress-free", "the monoclinic (P2₁/c) phase's energy over the polar phase's, in meV per formula unit": {"r²SCAN+rVV10": 6.1, "r²SCAN": 6.8, "PBEsol": 8.8, "LDA": 9.1, "HSE06": 4.3, "methods_agree_on_the_sign": "yes"}, "the antipolar orthorhombic (Pbca) phase's energy over the polar phase's, in meV per formula unit": {"r²SCAN+rVV10": 5.0, "r²SCAN": 4.8, "PBEsol": 7.1, "LDA": 8.5, "HSE06": 6.7, "methods_agree_on_the_sign": "yes"}, "the tetragonal (P4₂/nmc) phase's energy over the polar phase's, in meV per formula unit": {"r²SCAN+rVV10": -72.2, "r²SCAN": -69.6, "PBEsol": -65.8, "LDA": -66.9, "HSE06": -65.0, "methods_agree_on_the_sign": "yes"}, "the non-polar orthorhombic (Pbcn) phase's energy over the polar phase's, in meV per formula unit": {"r²SCAN+rVV10": 11.1, "r²SCAN": 15.2, "PBEsol": 7.1, "HSE06": 16.5, "methods_agree_on_the_sign": "yes among these, but there is no value in LDA"}, "the polar phase's gap, in eV": {"r²SCAN+rVV10": -1.11, "r²SCAN": -1.06, "PBEsol": -1.07, "LDA": -1.02, "HSE06": -1.18, "methods_agree_on_the_sign": "yes"}, "the polar phase's last filled and first empty levels, in eV": {"HSE06": [0.05, -1.14]}}, "phases": {"polar orthorhombic (Pca2₁)": {"search": "PET-MAD relaxed 171 starts, of which 171 kept this phase, and r²SCAN+rVV10 refined 18.", "r²SCAN+rVV10": {"a_b_c_A": [5.229, 5.042, 5.072], "volume_per_cation_site_A3": 33.43, "by_element": {"In": {"coordination": 6.0, "bond_A": 2.169, "bader_charge_e": 2.0}, "Hf": {"coordination": 6.6, "bond_A": 2.126, "bader_charge_e": 2.73}, "O": {"coordination": 3.4, "bond_A": 2.13, "bader_charge_e": -1.36}}, "mean_anion_shifts_from_fluorite_A": {"tetragonal_along_a": 0.31, "polar_along_c": 0.246, "antipolar_along_c": 0.255}, "rms_shift_from_the_pure_phase_A": 0.19}, "r²SCAN": {"a_b_c_A": [5.247, 5.053, 5.088]}, "PBEsol": {"a_b_c_A": [5.231, 5.042, 5.073]}, "LDA": {"a_b_c_A": [5.182, 5.001, 5.027]}, "gap_eV": {"r²SCAN+rVV10": 3.87, "r²SCAN": 3.92, "PBEsol": 3.31, "LDA": 3.35, "HSE06": 4.96}, "lowest_sites_found": [{"what": "anion vacancy", "bonded_sites": ["Hf", "Hf", "In"], "nearest_dopant_A": 2.1, "nearest_vacancy_A": 3.0}, {"what": "anion vacancy", "bonded_sites": ["Hf", "Hf", "In"], "nearest_dopant_A": 2.1, "nearest_vacancy_A": 3.0}]}, "monoclinic (P2₁/c)": {"search": "PET-MAD relaxed 171 starts, of which 171 kept this phase, and r²SCAN+rVV10 refined 18.", "r²SCAN+rVV10": {"a_b_c_A": [5.294, 5.128, 5.165], "angles_deg": [90.0, 90.0, 99.1], "volume_per_cation_site_A3": 34.61, "by_element": {"In": {"coordination": 6.0, "bond_A": 2.167, "bader_charge_e": 2.0}, "Hf": {"coordination": 6.6, "bond_A": 2.12, "bader_charge_e": 2.72}, "O": {"coordination": 3.4, "bond_A": 2.126, "bader_charge_e": -1.36}}}, "r²SCAN": {"a_b_c_A": [5.315, 5.146, 5.172], "angles_deg": [90.0, 90.0, 99.2]}, "PBEsol": {"a_b_c_A": [5.298, 5.132, 5.166], "angles_deg": [90.0, 90.0, 99.3]}, "LDA": {"a_b_c_A": [5.247, 5.085, 5.127], "angles_deg": [90.0, 90.0, 99.3]}, "gap_eV": {"r²SCAN+rVV10": 4.03, "r²SCAN": 4.08, "PBEsol": 3.51, "LDA": 3.52, "HSE06": 5.15}, "last_filled_and_first_empty_levels'_shifts_from_the_polar_phase_eV": {"HSE06": [-0.01, 0.18]}, "lowest_sites_found": [{"what": "anion vacancy", "bonded_sites": ["Hf", "Hf", "In"], "nearest_dopant_A": 2.1, "nearest_vacancy_A": 8.5}, {"what": "anion vacancy", "bonded_sites": ["Hf", "Hf", "In"], "nearest_dopant_A": 2.1, "nearest_vacancy_A": 8.5}]}, "antipolar orthorhombic (Pbca)": {"search": "PET-MAD relaxed 171 starts, of which 170 kept this phase, and r²SCAN+rVV10 refined 18.", "r²SCAN+rVV10": {"a_b_c_A": [5.229, 5.033, 5.047], "volume_per_cation_site_A3": 33.21, "by_element": {"In": {"coordination": 6.1, "bond_A": 2.174, "bader_charge_e": 2.0}, "Hf": {"coordination": 6.6, "bond_A": 2.125, "bader_charge_e": 2.72}, "O": {"coordination": 3.4, "bond_A": 2.13, "bader_charge_e": -1.36}}}, "r²SCAN": {"a_b_c_A": [5.24, 5.047, 5.063]}, "PBEsol": {"a_b_c_A": [5.23, 5.033, 5.048]}, "LDA": {"a_b_c_A": [5.187, 4.99, 5.003]}, "gap_eV": {"r²SCAN+rVV10": 4.0, "r²SCAN": 4.04, "PBEsol": 3.46, "LDA": 3.5, "HSE06": 5.1}, "last_filled_and_first_empty_levels'_shifts_from_the_polar_phase_eV": {"HSE06": [-0.07, 0.07]}, "lowest_sites_found": [{"what": "anion vacancy", "bonded_sites": ["Hf", "Hf", "Hf", "In"], "nearest_dopant_A": 2.2, "nearest_vacancy_A": 5.7}, {"what": "anion vacancy", "bonded_sites": ["Hf", "Hf", "In", "In"], "nearest_dopant_A": 2.2, "nearest_vacancy_A": 5.7}]}, "tetragonal (P4₂/nmc)": {"search": "PET-MAD relaxed 187 starts, of which 180 kept this phase, and r²SCAN+rVV10 refined 18.", "r²SCAN+rVV10": {"a_b_c_A": [5.127, 5.081, 5.074], "volume_per_cation_site_A3": 33.05, "by_element": {"In": {"coordination": 6.3, "bond_A": 2.195, "bader_charge_e": 2.01}, "Hf": {"coordination": 6.7, "bond_A": 2.136, "bader_charge_e": 2.73}, "O": {"coordination": 3.5, "bond_A": 2.143, "bader_charge_e": -1.36}}, "rms_shift_from_the_pure_phase_A": 0.33, "share_of_Hf_and_Zr_with_eight_bonds_of_those_that_vacancies_allow": 0.48}, "r²SCAN": {"a_b_c_A": [5.148, 5.095, 5.091]}, "PBEsol": {"a_b_c_A": [5.128, 5.081, 5.074]}, "LDA": {"a_b_c_A": [5.078, 5.038, 5.031]}, "gap_eV": {"r²SCAN+rVV10": 4.07, "r²SCAN": 4.13, "PBEsol": 3.41, "LDA": 3.49, "HSE06": 5.16}, "last_filled_and_first_empty_levels'_shifts_from_the_polar_phase_eV": {"HSE06": [0.05, 0.26]}, "lowest_sites_found": [{"what": "anion vacancy", "bonded_sites": ["Hf", "Hf", "Hf", "Hf"], "nearest_dopant_A": 4.0, "nearest_vacancy_A": 5.2}, {"what": "anion vacancy", "bonded_sites": ["Hf", "Hf", "Hf", "In"], "nearest_dopant_A": 2.1, "nearest_vacancy_A": 5.2}]}, "non-polar orthorhombic (Pbcn)": {"search": "PET-MAD relaxed 171 starts, of which 171 kept this phase, and r²SCAN+rVV10 refined 18.", "r²SCAN+rVV10": {"a_b_c_A": [5.678, 4.934, 5.215], "volume_per_cation_site_A3": 36.52, "by_element": {"In": {"coordination": 5.2, "bond_A": 2.121, "bader_charge_e": 1.98}, "Hf": {"coordination": 5.7, "bond_A": 2.076, "bader_charge_e": 2.73}, "O": {"coordination": 2.9, "bond_A": 2.082, "bader_charge_e": -1.36}}}, "r²SCAN": {"a_b_c_A": [5.732, 4.923, 5.242]}, "PBEsol": {"a_b_c_A": [5.692, 4.932, 5.216]}, "gap_eV": {"r²SCAN+rVV10": 3.48, "r²SCAN": 3.53, "PBEsol": 3.09, "HSE06": 4.61}, "last_filled_and_first_empty_levels'_shifts_from_the_polar_phase_eV": {"HSE06": [-0.37, -0.72]}, "lowest_sites_found": [{"what": "anion vacancy", "bonded_sites": ["Hf", "Hf", "In"], "nearest_dopant_A": 2.0, "nearest_vacancy_A": 5.3}, {"what": "anion vacancy", "bonded_sites": ["Hf", "In", "In"], "nearest_dopant_A": 2.0, "nearest_vacancy_A": 5.3}]}}, "r²SCAN+rVV10_structure_of_the_polar_phase": {"cell_A": [[10.458, 0.0, 0.0], [0.0, 10.083, 0.0], [0.0, 0.0, 10.145]], "fractional_positions": {"In": "0.0029 0.0097 0.0108; 0.2279 0.5008 0.2531; 0.5154 0.5100 0.5052; 0.4901 0.7361 0.7474", "Hf": "0.0183 0.0092 0.4997; 0.9837 0.2424 0.2507; 0.9815 0.2378 0.7511; 0.0169 0.5076 0.9976; 0.0121 0.5065 0.5013; 0.9829 0.7414 0.2463; 0.9847 0.7418 0.7463; 0.2378 0.0102 0.2471; 0.2388 0.0195 0.7535; 0.2677 0.2468 0.0063; 0.2647 0.2423 0.5011; 0.2325 0.5091 0.7440; 0.2699 0.7216 0.9977; 0.2572 0.7297 0.4800; 0.5196 0.0239 0.0118; 0.5151 0.0078 0.4966; 0.4839 0.2513 0.2576; 0.4842 0.2436 0.7527; 0.5217 0.5065 0.9963; 0.4894 0.7409 0.2479; 0.7355 0.0097 0.2531; 0.7282 0.0082 0.7497; 0.7677 0.2450 0.0008; 0.7653 0.2414 0.4995; 0.7334 0.5095 0.2508; 0.7364 0.5086 0.7484; 0.7688 0.7405 0.9974; 0.7658 0.7404 0.4982", "O": "0.1358 0.1457 0.1284; 0.1176 0.1437 0.3755; 0.1283 0.1492 0.6259; 0.1220 0.1235 0.8763; 0.0612 0.4063 0.1733; 0.1805 0.4110 0.4452; 0.0627 0.4118 0.6859; 0.1850 0.4094 0.9267; 0.1316 0.6465 0.1188; 0.1093 0.6436 0.3729; 0.1311 0.6464 0.6203; 0.1201 0.6447 0.8702; 0.0770 0.9043 0.1806; 0.1851 0.9088 0.4268; 0.0893 0.9031 0.6804; 0.3865 0.1135 0.1329; 0.3666 0.1064 0.3781; 0.3768 0.0975 0.6284; 0.3688 0.1058 0.8850; 0.3206 0.3403 0.1773; 0.4292 0.3385 0.4328; 0.3167 0.3374 0.6832; 0.4381 0.3363 0.9338; 0.3962 0.6190 0.1117; 0.3614 0.6146 0.3571; 0.3705 0.6248 0.6185; 0.3738 0.5945 0.8720; 0.3285 0.8589 0.1379; 0.4256 0.8430 0.4257; 0.3160 0.8519 0.8427; 0.6322 0.1466 0.1246; 0.6179 0.1436 0.3745; 0.6301 0.1455 0.6255; 0.6162 0.1469 0.8776; 0.5669 0.4139 0.1787; 0.6849 0.4059 0.4255; 0.5665 0.4111 0.6952; 0.6909 0.4136 0.9320; 0.6387 0.6473 0.1240; 0.6196 0.6513 0.3709; 0.6406 0.6411 0.6227; 0.6223 0.6459 0.8766; 0.5694 0.9133 0.1813; 0.6822 0.9104 0.4311; 0.5573 0.9140 0.6773; 0.6646 0.9038 0.9285; 0.8769 0.1105 0.1312; 0.8680 0.1041 0.3785; 0.8832 0.1002 0.6269; 0.8576 0.1081 0.8733; 0.8156 0.3412 0.1807; 0.9333 0.3384 0.4298; 0.8182 0.3380 0.6784; 0.9381 0.3346 0.9311; 0.8838 0.6065 0.1225; 0.8663 0.6058 0.3743; 0.8837 0.6065 0.6245; 0.8710 0.6044 0.8731; 0.8200 0.8450 0.1748; 0.9341 0.8415 0.4293; 0.8184 0.8423 0.6808; 0.9390 0.8372 0.9252"}}, "notes_on_the_results": {"doubts": ["The cell that is listed as tetragonal is so only on average. It has distorted with the cell's own period, and only 48% of the Hf and Zr that could have eight bonds keep them. An undistorted tetragonal phase would lie higher.", "In LDA, the Pbcn phase relaxed to a structure nearer to the tetragonal phase. It ended 0.31 Å rms from the pure tetragonal phase, with 0 atoms over 0.7 Å from its sites, and 15% of the way to the antipolar phase."]}, "run_times": ["one phase's search with PET-MAD, and its r²SCAN+rVV10 relaxations in our DFT code, 20 runs (94 atoms): 617 to 4,599 s each on 8 vCPUs (AMD EPYC, Intel Xeon).", "tighter r²SCAN+rVV10 relaxations of the phases in our DFT code, 15 runs (94 atoms): 75 to 252 s each on 8 vCPUs (AMD EPYC, Intel Xeon).", "r²SCAN+rVV10 single points in our DFT code, with a search for lower electronic states and Bader charges (94 atoms): 5,071 s on 8 vCPUs (Intel Xeon).", "the phases, bands and saddle relaxed again in r²SCAN, in our DFT code, with steps from PET-MAD (94 atoms): 2,214 s on 8 vCPUs (AMD EPYC).", "tighter r²SCAN relaxations of the phases in our DFT code (94 atoms): 312 s on 8 vCPUs (Intel Xeon).", "r²SCAN single points in our DFT code, with a search for lower electronic states (94 atoms): 844 s on 8 vCPUs (Intel Xeon).", "the phases, bands and saddle relaxed again in PBEsol, in our DFT code, with steps from PET-MAD (94 atoms): 1,362 s on 8 vCPUs (AMD EPYC).", "tighter PBEsol relaxations of the phases in our DFT code (94 atoms): 262 s on 8 vCPUs (Intel Xeon).", "PBEsol single points in our DFT code, with a search for lower electronic states (94 atoms): 886 s on 8 vCPUs (Intel Xeon).", "the phases, bands and saddle relaxed again in LDA, in our DFT code, with steps from PET-MAD (94 atoms): 3,600 s on 8 vCPUs (Intel Xeon).", "tighter LDA relaxations of the phases in our DFT code (94 atoms): 202 s on 8 vCPUs (AMD EPYC).", "LDA single points in our DFT code, with a search for lower electronic states (94 atoms): 134 s on 8 vCPUs (Intel Xeon).", "HSE06 single points in our DFT code, with a search for lower electronic states (94 atoms): 2,324 s on 16 vCPUs (AMD EPYC).", "r²SCAN+rVV10 single points in our DFT code, with a search for lower electronic states, 2 runs (94 atoms): 404 to 412 s each on 8 vCPUs (Intel Xeon)."]}